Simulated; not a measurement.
{"material": "GaN with Sr on 4.17% of the cation sites and Ge on 4.17% of the cation sites, stress-free", "wanted": "its permittivity, stiffness and piezoelectric constants", "series": ["GaN with 2 X on cation sites and 2 Ge on cation sites, in a cell of 48 formula units, stress-free: the element X changes", "GaN with 2 Sr on cation sites and 2 X on cation sites, in a cell of 48 formula units, stress-free: the element X changes", "GaN with n Sr on cation sites and n Ge on cation sites, in a cell of 48 formula units, stress-free: the number n changes"], "method": "Plane-wave PAW DFT in our DFT code, at 0 K, in a neutral periodic cell of 48 formula units, Ga44Sr2Ge2N48, with a smooth cutoff centred at 570 eV (510 in HSE06). Structures were searched with the learned potential PET-MAD, and relaxed on the forces of r²SCAN+rVV10. The cations are in one fixed quasi-random arrangement. The cell's a and c are relaxed, and it keeps its hexagonal shape. Values in r²SCAN, PBEsol, LDA and HSE06 are each relaxed again in that functional, on its own lattice. Gaps are between the last filled and the first empty level on four k-points that include Γ, after a search for lower electronic states. Optical permittivities and Born charges are by perturbation theory, on k-points that our DFT code refines. The ions' harmonic response, the stiffness and the Berry phases are by finite differences on a shifted 2×2×2 k-mesh, and in HSE06 on those four points.", "definitions": "Permittivities are relative and at fixed strain, stiffnesses are at fixed field, and piezoelectric constants are the proper ones. All are those of one domain, with no part from moving walls, hopping defects or a change of phase. Axis 3 is c, from a cation to the anion that it bonds along c, and the tensors are averaged about it. d33f = e33/C33 and e31f = e31 − e33·C13/C33 are a clamped film's, kt² = e33²/(e33² + ε₀·ε33·C33), and the sound speed is the longitudinal one at open circuit. The effective polar frequency is that at which one vibration with all the Born charges' strength would give the ions' part of the permittivity. The shifts are means along axis 3, for a field or a strain along it, and linearity is tested only there. Coordinations are Hoppe's effective ones.", "known_errors": ["Mean errors of r²SCAN+rVV10 against measurements at room temperature, with marks that were set beforehand: undoped wurtzites' stiffness, 5% on 15 values (mark 10%); undoped wurtzites' piezoelectric constants, 17% on 6 values (mark 20%); undoped wurtzites' static permittivity, 8% on 5 values (mark 15%); d33 in wurtzite alloys other than AlScN, 57% on 4 values (mark 30%), which misses; their gain in d33, 37% on 6 changes with doping (mark 50%); wurtzites' optical permittivity, 12% on 11 values (mark 10%) and 37% on 5 changes with doping (mark 50%), which misses.", "For GaN alone, the sizes were off by these amounts: static permittivity +0 to +1% (2 values); stiffness −2 to +5% (5 values); optical permittivity +1% (1 value).", "Most alloys' measured values are films' or resonators', and laboratories differ by up to about half, so that error may not all be the method's. Strained films, GaN's piezoelectric constants and hosts other than AlN, GaN and ZnO weren't checked against measurements.", "Against denser k-meshes, in three alloys, the semilocal permittivities, stiffnesses and e33 moved by 0.2% at most, and the shears' e by under 2%.", "In 8 polar cells VASP, along our DFT code's patterns of shifts, differed on average by 12.6% in the ions' part of ε33, 1.2% in e33 and 0.3% in C33.", "In 12 nitride alloys, the standard deviation between two or three quasi-random arrangements was 0 to 8% in e33, 1 to 12% in d33f and 0 to 5% in ε33."], "phases": {"wurtzite": {"static_permittivity_33": {"r²SCAN+rVV10": 11.0, "r²SCAN": 11.09, "PBEsol": 11.7, "LDA": 11.21, "HSE06": 10.68}, "static_permittivity_11": {"r²SCAN+rVV10": 9.93, "r²SCAN": 10.0, "PBEsol": 10.54, "LDA": 10.13, "HSE06": 9.6}, "optical_permittivity_33": {"r²SCAN+rVV10": 5.66, "r²SCAN": 5.65, "PBEsol": 6.18, "LDA": 5.97, "HSE06": 5.29}, "optical_permittivity_11": {"r²SCAN+rVV10": 5.52, "r²SCAN": 5.51, "PBEsol": 6.02, "LDA": 5.82, "HSE06": 5.17}, "e33_C_per_m2": {"r²SCAN+rVV10": 0.77, "r²SCAN": 0.71, "PBEsol": 0.73, "LDA": 0.8, "HSE06": 0.75}, "e31_C_per_m2": {"r²SCAN+rVV10": -0.4, "r²SCAN": -0.37, "PBEsol": -0.39, "LDA": -0.43, "HSE06": -0.38}, "e15_C_per_m2": {"r²SCAN+rVV10": -0.33, "r²SCAN": -0.3, "PBEsol": -0.31, "LDA": -0.34, "HSE06": -0.31}, "d33_pm_per_V": {"r²SCAN+rVV10": 2.9, "r²SCAN": 2.7, "PBEsol": 3.0, "LDA": 3.0, "HSE06": 2.8}, "d31_pm_per_V": {"r²SCAN+rVV10": -1.5, "r²SCAN": -1.4, "PBEsol": -1.6, "LDA": -1.6, "HSE06": -1.4}, "d15_pm_per_V": {"r²SCAN+rVV10": -3.8, "r²SCAN": -3.4, "PBEsol": -3.8, "LDA": -3.9, "HSE06": -3.4}, "d33f_pm_per_V": {"r²SCAN+rVV10": 2.1, "r²SCAN": 1.96, "PBEsol": 2.12, "LDA": 2.15, "HSE06": 2.06}, "e31f_C_per_m2": {"r²SCAN+rVV10": -0.62, "r²SCAN": -0.56, "PBEsol": -0.6, "LDA": -0.65, "HSE06": -0.59}, "thickness_coupling_kt2_percent": {"r²SCAN+rVV10": 1.6, "r²SCAN": 1.4, "PBEsol": 1.5, "LDA": 1.7, "HSE06": 1.6}, "C33_GPa": {"r²SCAN+rVV10": 367, "r²SCAN": 362, "PBEsol": 346, "LDA": 370, "HSE06": 366}, "C11_GPa": {"r²SCAN+rVV10": 333, "r²SCAN": 330, "PBEsol": 314, "LDA": 335, "HSE06": 337}, "C12_GPa": {"r²SCAN+rVV10": 131, "r²SCAN": 126, "PBEsol": 122, "LDA": 133, "HSE06": 128}, "C13_GPa": {"r²SCAN+rVV10": 101, "r²SCAN": 98, "PBEsol": 96, "LDA": 104, "HSE06": 100}, "C44_GPa": {"r²SCAN+rVV10": 88, "r²SCAN": 89, "PBEsol": 83, "LDA": 87, "HSE06": 92}, "sound_speed_along_c_km_per_s": {"r²SCAN+rVV10": 7.85, "r²SCAN": 7.81, "PBEsol": 7.64, "LDA": 7.8, "HSE06": 7.86}, "gap_eV": {"r²SCAN+rVV10": 1.91, "r²SCAN": 1.91, "PBEsol": 1.45, "LDA": 1.66, "HSE06": 2.83}, "lattice_constants_A": {"r²SCAN+rVV10": [3.206, 5.215], "r²SCAN": [3.213, 5.226], "PBEsol": [3.211, 5.225], "LDA": [3.181, 5.179], "HSE06": [3.213, 5.218]}, "what_explains_them_in_r²SCAN+rVV10": {"c_over_a": 1.627, "mean_u": 0.377, "least_and_most_buckling_of_a_column_A": [0.41, 0.72], "volume_per_cation_site_A3": 23.2, "density_g_per_cm3": 6.054, "by_element": {"Ga": {"coordination": 4.0, "bond_A": 1.948, "bader_charge_e": 1.66, "born_charge_11_33_e": [2.65, 2.78], "shift_against_N_pm_per_MV_per_cm": 0.25, "shift_against_N_pm_per_percent_of_strain": 0.77}, "Sr": {"coordination": 4.0, "bond_A": 2.353, "bader_charge_e": 1.44, "born_charge_11_33_e": [2.3, 2.4], "shift_against_N_pm_per_MV_per_cm": 0.15, "shift_against_N_pm_per_percent_of_strain": 2.82}, "Ge": {"coordination": 4.0, "bond_A": 1.88, "bader_charge_e": 2.06, "born_charge_11_33_e": [3.1, 3.22], "shift_against_N_pm_per_MV_per_cm": 0.2, "shift_against_N_pm_per_percent_of_strain": 0.71}, "N": {"coordination": 3.8, "bond_A": 1.946, "bader_charge_e": -1.67, "born_charge_11_33_e": [-2.66, -2.78]}}, "largest_shear_stress_that_the_held_shape_leaves_GPa": 0.3, "effective_polar_frequency_11_33_per_cm": [539, 513], "ions'_part_of_the_permittivity_33": {"linear": 5.35, "between fields of ±1 MV/cm": 5.35}, "with_the_ions_clamped": {"e33_C_per_m2": -0.85, "C33_GPa": 439}, "ions'_part_of_e33_C_per_m2": {"linear": 1.62, "between strains of ±0.5%": 1.62}}}}, "changes": {"from": "GaN, stress-free", "the wurtzite phase's static permittivity along c": {"r²SCAN+rVV10": 0.46, "r²SCAN": 0.46, "PBEsol": 0.51, "LDA": 0.51, "HSE06": 0.4, "methods_agree_on_the_sign": "yes"}, "the wurtzite phase's e33, in C/m²": {"r²SCAN+rVV10": -0.02, "r²SCAN": -0.02, "PBEsol": -0.02, "LDA": -0.01, "HSE06": -0.02, "methods_agree_on_the_sign": "too close to tell"}, "the wurtzite phase's d33 with its plane clamped, in pm/V": {"r²SCAN+rVV10": 0.14, "r²SCAN": 0.14, "PBEsol": 0.16, "LDA": 0.17, "HSE06": 0.14, "methods_agree_on_the_sign": "yes"}, "the wurtzite phase's thickness coupling kt², in %": {"r²SCAN+rVV10": 0.0, "r²SCAN": 0.0, "PBEsol": 0.0, "LDA": 0.0, "HSE06": 0.0, "methods_agree_on_the_sign": "too close to tell"}, "the wurtzite phase's C33, in GPa": {"r²SCAN+rVV10": -37, "r²SCAN": -37, "PBEsol": -36, "LDA": -39, "HSE06": -35, "methods_agree_on_the_sign": "yes"}}, "r²SCAN+rVV10_structure_of_the_wurtzite_phase": {"cell_A": [[9.617, 0.0, 0.0], [0.0, 11.104, 0.0], [0.0, 0.0, 10.43]], "fractional_positions": {"Ga": "0.9981 0.0015 0.0015; 0.1652 0.2516 0.9980; 0.9996 0.1674 0.2496; 0.1643 0.4160 0.2489; 0.9995 0.9991 0.4990; 0.1659 0.2566 0.4989; 0.9996 0.1677 0.7486; 0.1626 0.4176 0.7476; 0.0001 0.4995 0.9983; 0.1655 0.7478 0.0002; 0.0009 0.6647 0.2515; 0.1628 0.9150 0.2473; 0.9947 0.5006 0.5032; 0.1589 0.7490 0.5007; 0.9989 0.6653 0.7491; 0.1605 0.9149 0.7599; 0.3330 0.9986 0.9973; 0.5027 0.2497 0.0077; 0.3313 0.1712 0.2440; 0.4983 0.4172 0.2481; 0.4992 0.2502 0.4933; 0.3320 0.1598 0.7575; 0.3327 0.5006 0.0063; 0.5017 0.7464 0.9976; 0.3317 0.6669 0.2500; 0.5050 0.9162 0.2465; 0.5055 0.7481 0.4996; 0.3283 0.6720 0.7467; 0.5018 0.9135 0.7582; 0.6688 0.0002 0.9998; 0.8324 0.2491 0.9976; 0.6691 0.1654 0.2505; 0.8369 0.4149 0.2501; 0.6700 0.9970 0.5000; 0.8329 0.2475 0.5005; 0.6651 0.1579 0.7459; 0.8354 0.4173 0.7493; 0.6695 0.5014 0.0049; 0.8337 0.7507 0.9978; 0.8334 0.9195 0.2523; 0.6750 0.5021 0.4976; 0.8362 0.7536 0.4997; 0.6731 0.6696 0.7478; 0.8370 0.9172 0.7499", "Sr": "0.3367 0.0074 0.5053; 0.4990 0.4112 0.7490", "Ge": "0.3265 0.5051 0.4960; 0.6686 0.6682 0.2511", "N": "0.9973 0.0015 0.1876; 0.1622 0.2523 0.1840; 0.0017 0.1681 0.4384; 0.1646 0.4258 0.4373; 0.0011 0.0023 0.6883; 0.1683 0.2501 0.6884; 0.9997 0.1671 0.9365; 0.1685 0.4185 0.9362; 0.9995 0.5002 0.1865; 0.1662 0.7470 0.1870; 0.9954 0.6626 0.4383; 0.1418 0.9023 0.4272; 0.9992 0.4988 0.6894; 0.1613 0.7532 0.6889; 0.9987 0.6658 0.9382; 0.1614 0.9142 0.9477; 0.3339 0.9988 0.1907; 0.5048 0.2498 0.1934; 0.3293 0.2031 0.4201; 0.4967 0.4271 0.4441; 0.3299 0.9916 0.7309; 0.4960 0.2120 0.6712; 0.3346 0.1700 0.9458; 0.5019 0.4184 0.9749; 0.3299 0.5012 0.1945; 0.5058 0.7433 0.1880; 0.3329 0.6659 0.4381; 0.5282 0.9004 0.4256; 0.3041 0.5160 0.6694; 0.5012 0.7478 0.6877; 0.3334 0.6656 0.9366; 0.5040 0.9130 0.9466; 0.6698 0.0008 0.1858; 0.8329 0.2508 0.1862; 0.6679 0.1652 0.4367; 0.8351 0.4123 0.4358; 0.6689 0.9917 0.6889; 0.8306 0.2494 0.6885; 0.6657 0.1662 0.9360; 0.8327 0.4164 0.9390; 0.6705 0.5073 0.1965; 0.8289 0.7484 0.1900; 0.6720 0.6657 0.4307; 0.8350 0.9182 0.4382; 0.6950 0.5150 0.6762; 0.8377 0.7539 0.6869; 0.6689 0.6658 0.9375; 0.8344 0.9163 0.9384"}}, "run_times": ["one phase's search with PET-MAD, and its r²SCAN+rVV10 relaxations in our DFT code, 2 runs (96 atoms): 95 to 332 s each on 8 vCPUs (Intel Xeon).", "r²SCAN+rVV10 relaxations and responses to fields and strains, for 1 phase, in our DFT code (96 atoms): 10,624 s on 16 vCPUs (Intel Xeon).", "the phases relaxed again in r²SCAN, in our DFT code, with steps from PET-MAD (96 atoms): 139 s on 8 vCPUs (Intel Xeon).", "r²SCAN relaxations and responses to fields and strains, for 1 phase, in our DFT code (96 atoms): 11,159 s on 16 vCPUs (Intel Xeon).", "the phases relaxed again in PBEsol, in our DFT code, with steps from PET-MAD (96 atoms): 85 s on 8 vCPUs (Intel Xeon).", "PBEsol relaxations and responses to fields and strains, for 1 phase, in our DFT code (96 atoms): 4,926 s on 16 vCPUs (Intel Xeon).", "the phases relaxed again in LDA, in our DFT code, with steps from PET-MAD (96 atoms): 117 s on 8 vCPUs (Intel Xeon).", "LDA relaxations and responses to fields and strains, for 1 phase, in our DFT code (96 atoms): 8,035 s on 16 vCPUs (Intel Xeon).", "HSE06 relaxations and responses to fields and strains, for 1 phase, in our DFT code (96 atoms): 233 s on one H100."]}